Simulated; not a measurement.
{"material": "amorphous Sn₅₄Zn₃₇In₉ oxide", "family": "amorphous oxide semiconductors", "design": {"base": "Sn", "second": "Zn", "second_percent": 37, "third": "In", "third_percent": 9, "fourth": null, "fourth_percent": 0}, "nominal_atomic_percent": {"In": 3.48, "O": 61.32, "Sn": 20.89, "Zn": 14.31}, "method": "One cell of this glass, which learned potentials quenched from the melt and DFT then relaxed. One cell's values scatter about the glass's. Springs kept the hot anions from pairing. So fast a quench leaves more disorder than a real glass has, and the composition may really crystallise or unmix. VASP then calculated the cells in r²SCAN+rVV10 at one k-point, without spin. A cell counts as relaxed if no force is over 0.15 eV/Å. A learned potential proposes how the ions follow a strain or a field, and directions in which it slides are pinned. That can leave one cell's modulus a fifth too high. The moduli are Voigt's averages, an upper bound. Neighbours are counted within 1.32 times the cation's usual distance to its three nearest anions, and their means are over the cations. The mean bond length averages each kind of bond's median. The formation energy is from the elements' crystals and molecules, whose runs had their own cutoff and k-meshes, with no correction. The electrons' responses are plain r²SCAN's. The spectrum is of independent electrons on a finer mesh, with the empty bands raised by HSE06's shift. Tauc's line is fitted where α is 30,000 to 200,000 per cm, and no gap is given where it ends well below the cells' lowest transitions. The index is at 633 nm, from ε∞ in a finite field, with that spectrum's dispersion.", "check_against_measurements": {"summary": "Against measurements on dense films and bulk glasses of oxides and oxynitrides, this method's mean error, and its root-mean-square error in a change, were: density 1% low and 5% (45 cases); Young's modulus 18% low and 21% (29 cases); index 1% high and 3% (34 cases); dielectric constant κ 3% low and 37% (76 cases); Tauc gap 13% low and 23% (31 cases, and 1 with no value). Over amorphous materials of all sorts, they were 1% high and 2% for 50 bond lengths, and 1% high and 13% for 53 coordination numbers. No formation energy or thermal conductivity was compared.", "properties": {"density": {"bar": "met", "least_change_taken_as_resolved": "12%"}, "Young's modulus": {"bar": "missed, with an error in a change of 21% (23% among films), against a bar of 11% and 64% for predicting no change", "least_change_taken_as_resolved": "26%"}, "refractive index": {"bar": "missed, with an error in a change of 4.1% among films, against a bar of 3.5% and 19% for predicting no change", "least_change_taken_as_resolved": "7%"}, "dielectric constant κ": {"bar": "missed, with an error in a change of 37% (45% among films), against a bar of 15% and 90% for predicting no change", "least_change_taken_as_resolved": "57%"}, "mean bond length": {"bar": "missed, with an error in a change of 2.7% among films, against a bar of 2% and 22% for predicting no change", "least_change_taken_as_resolved": "4%"}, "mean coordination number": {"bar": "missed, with an error in a change of 13% (15% among films), against a bar of 10% and 69% for predicting no change", "least_change_taken_as_resolved": "17%"}}}, "atoms_in_the_cell": {"In": 4, "O": 62, "Sn": 21, "Zn": 14}, "density_g_per_cm3": 6.19, "youngs_modulus_gpa": 111.035, "mean_coordination": 5.359, "mean_bond_length_angstrom": 2.056, "formation_energy_ev_per_atom": -1.695, "bulk_modulus_gpa": 93.719, "shear_modulus_gpa": 42.623, "failures": [], "structure_from_the_learned_potential": {"cubic_cell_side_angstrom": 10.957, "positions_angstrom": {"In": [[3.169, 7.422, 5.813], [3.491, 6.378, 0.015], [0.988, 9.363, 10.041], [1.174, 3.687, 0.026]], "O": [[7.995, 7.285, 8.928], [9.72, 1.771, 7.054], [6.347, 3.353, 5.275], [2.623, 1.925, 4.736], [2.659, 2.546, 10.056], [6.76, 9.498, 5.093], [5.301, 6.252, 9.875], [8.415, 8.678, 0.249], [6.648, 5.524, 6.985], [10.369, 9.209, 6.475], [8.35, 7.983, 3.424], [1.649, 4.733, 3.893], [6.732, 1.534, 7.457], [3.702, 1.684, 7.161], [8.84, 3.288, 2.814], [6.33, 4.237, 1.369], [5.329, 1.568, 10.773], [2.738, 7.837, 9.484], [8.086, 2.589, 10.883], [9.897, 9.986, 4.045], [3.498, 4.479, 1.144], [7.18, 10.201, 2.216], [1.623, 10.43, 3.389], [2.738, 6.978, 1.922], [10.086, 10.396, 9.422], [2.63, 9.395, 5.989], [1.429, 6.615, 6.677], [6.953, 5.524, 3.764], [5.586, 7.279, 1.358], [3.416, 1.35, 1.657], [10.377, 5.292, 8.447], [4.016, 4.205, 6.504], [4.416, 3.612, 3.462], [8.073, 1.182, 4.819], [1.036, 0.352, 6.503], [4.555, 7.224, 7.286], [10.717, 2.468, 9.971], [8.365, 6.045, 0.395], [6.172, 8.942, 9.817], [7.633, 0.391, 9.965], [3.015, 5.195, 8.76], [9.731, 0.32, 1.613], [1.34, 5.72, 10.618], [0.085, 2.12, 4.074], [1.189, 3.273, 7.418], [6.22, 1.781, 2.461], [10.379, 4.644, 1.099], [5.183, 3.55, 8.879], [5.19, 0.685, 5.137], [8.149, 3.623, 8.377], [2.117, 9.836, 0.754], [8.853, 7.011, 6.049], [8.002, 9.916, 7.356], [2.311, 10.776, 9.19], [9.099, 4.322, 6.118], [10.759, 8.254, 1.514], [4.267, 6.395, 4.401], [10.889, 7.685, 9.517], [10.259, 5.688, 3.766], [1.367, 7.954, 4.197], [1.016, 2.718, 1.825], [4.73, 10.12, 7.727]], "Sn": [[0.771, 9.735, 5.118], [8.522, 5.823, 7.645], [3.322, 5.296, 3.02], [6.251, 10.703, 6.611], [4.441, 2.557, 5.315], [6.732, 2.282, 9.379], [3.09, 3.23, 8.251], [6.842, 7.26, 10.779], [9.055, 9.385, 2.076], [2.893, 10.847, 7.316], [8.647, 8.874, 5.352], [8.002, 2.615, 6.233], [10.837, 3.956, 3.02], [1.917, 1.4, 2.976], [8.33, 4.179, 1.022], [1.622, 8.628, 2.254], [5.003, 5.431, 8.072], [4.837, 2.845, 1.416], [8.156, 9.452, 9.33], [10.256, 3.285, 8.252], [1.276, 6.435, 8.681]], "Zn": [[4.573, 8.471, 8.82], [0.607, 6.188, 5.002], [10.186, 10.89, 7.525], [0.936, 2.22, 5.827], [6.667, 7.214, 2.856], [3.136, 0.719, 10.752], [6.707, 0.436, 0.825], [10.331, 6.652, 0.273], [9.379, 1.18, 3.371], [8.612, 5.702, 4.61], [6.835, 3.508, 3.333], [9.524, 1.062, 10.76], [6.551, 0.28, 3.725], [5.763, 5.393, 5.258]]}}, "structure_relaxed_by_dft": {"cubic_cell_side_angstrom": 10.924, "positions_angstrom": {"In": [[3.167, 7.398, 5.781], [3.49, 6.377, 0.021], [0.988, 9.336, 10.009], [1.197, 3.688, 0.043]], "O": [[7.963, 7.272, 8.882], [9.7, 1.769, 7.043], [6.334, 3.334, 5.261], [2.613, 1.923, 4.737], [2.666, 2.532, 10.042], [6.718, 9.42, 5.09], [5.288, 6.236, 9.843], [8.399, 8.642, 0.252], [6.639, 5.503, 6.96], [10.353, 9.16, 6.47], [8.325, 7.944, 3.423], [1.64, 4.711, 3.887], [6.711, 1.531, 7.434], [3.706, 1.693, 7.146], [8.801, 3.267, 2.809], [6.297, 4.224, 1.315], [5.292, 1.543, 10.721], [2.729, 7.832, 9.452], [8.075, 2.581, 10.835], [9.865, 9.96, 4.043], [3.466, 4.46, 1.127], [7.151, 10.145, 2.208], [1.61, 10.404, 3.38], [2.728, 6.962, 1.92], [10.063, 10.369, 9.407], [2.636, 9.367, 5.971], [1.436, 6.595, 6.659], [6.909, 5.502, 3.718], [5.535, 7.269, 1.347], [3.405, 1.343, 1.665], [10.357, 5.276, 8.416], [4.005, 4.214, 6.475], [4.401, 3.592, 3.445], [8.037, 1.135, 4.835], [1.036, 0.357, 6.481], [4.555, 7.213, 7.249], [10.704, 2.453, 9.972], [8.331, 6.021, 0.365], [6.155, 8.93, 9.794], [7.608, 0.385, 9.928], [3.008, 5.19, 8.738], [9.712, 0.308, 1.616], [1.338, 5.721, 10.596], [0.064, 2.121, 4.081], [1.191, 3.259, 7.424], [6.201, 1.766, 2.432], [10.342, 4.638, 1.098], [5.178, 3.546, 8.855], [5.157, 0.672, 5.117], [8.135, 3.623, 8.356], [2.124, 9.816, 0.752], [8.846, 6.984, 6.024], [7.998, 9.894, 7.326], [2.296, 10.748, 9.154], [9.075, 4.309, 6.061], [10.735, 8.235, 1.504], [4.269, 6.388, 4.363], [10.84, 7.674, 9.473], [10.227, 5.686, 3.745], [1.36, 7.925, 4.187], [1.005, 2.712, 1.828], [4.726, 10.102, 7.705]], "Sn": [[0.775, 9.705, 5.113], [8.509, 5.803, 7.614], [3.306, 5.273, 3.008], [6.242, 10.671, 6.579], [4.43, 2.556, 5.302], [6.712, 2.266, 9.351], [3.092, 3.228, 8.243], [6.818, 7.245, 10.747], [9.031, 9.346, 2.076], [2.892, 10.827, 7.288], [8.623, 8.846, 5.347], [7.988, 2.606, 6.213], [10.789, 3.944, 3.019], [1.909, 1.404, 2.979], [8.302, 4.166, 1.015], [1.622, 8.608, 2.253], [4.991, 5.423, 8.04], [4.814, 2.83, 1.39], [8.144, 9.419, 9.302], [10.234, 3.267, 8.26], [1.271, 6.423, 8.658]], "Zn": [[4.563, 8.455, 8.792], [0.586, 6.166, 5.011], [10.164, 10.855, 7.51], [0.918, 2.236, 5.821], [6.609, 7.222, 2.863], [3.121, 0.688, 10.733], [6.684, 0.422, 0.817], [10.295, 6.637, 0.268], [9.342, 1.161, 3.38], [8.563, 5.696, 4.565], [6.802, 3.484, 3.319], [9.508, 1.047, 10.736], [6.499, 0.255, 3.7], [5.741, 5.376, 5.238]]}}, "run_times": ["melt and quench on the learned potential PET-MAD-S 1.6 (with VASP's single points, to correct its pressure), 6 runs (101 to 103 atoms): 3,080 to 7,403 s each on 16 vCPUs (AMD EPYC, Intel Xeon).", "r²SCAN+rVV10 relaxation in VASP, 6 runs (101 to 103 atoms): 934 to 1,744 s each on 16 vCPUs (AMD EPYC, Intel Xeon).", "r²SCAN response to a field in VASP, 4 runs (101 to 103 atoms): 1,509 to 3,435 s each on 16 vCPUs (AMD EPYC, Intel Xeon).", "r²SCAN+rVV10 force constants in VASP, 4 runs (101 to 103 atoms): 1,296 to 3,458 s each on 16 vCPUs (AMD EPYC, Intel Xeon).", "r²SCAN+rVV10 elastic constants in VASP, 6 runs (101 to 103 atoms): 2,369 to 3,900 s each on 16 vCPUs (AMD EPYC, Intel Xeon).", "HSE06 levels in VASP, 4 runs (101 to 103 atoms): 239 to 494 s each on 16 vCPUs (AMD EPYC, Intel Xeon).", "r²SCAN optical spectrum in VASP, 4 runs (101 to 103 atoms): 1,505 to 2,727 s each on 16 vCPUs (AMD EPYC, Intel Xeon)."]}